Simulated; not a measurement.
{"formula": "Ni2FeGa", "space_group": "Fm-3m", "property": "surface energy and work function", "of": {"face": "(1 0 0)", "terminations": ["2 Ni, with FeGa at 1.43 Å beneath it as cut", "FeGa, with 2 Ni at 1.43 Å beneath it as cut"]}, "method": {"name": "r²SCAN on a slab", "program": "dft", "known_error": "In our r²SCAN tests on four faces of Fe and Ni, work functions were 0.25 to 1.0 eV too low, and Fe's mean surface energy matched measurement; other magnets' are untested."}, "notes": ["The slab was started in the crystal's magnetic order, and no other was tried at the face.", "The surface stress is rough: in our test on one face of a metal, it went from 0.8 to 1.9 N/m with the mesh and the thickness.", "The moments are sizes, for each element's outermost atoms, however deep those lie. Each is within a sphere whose radius is about 0.4 of its atom's shortest bond, so a change in that bond at the face changes the value by that alone.", "The cut breaks 24.6 Ni–Fe (2.47 Å), 24.6 Ni–Ga (2.47 Å), 12.3 Fe–Ga (2.85 Å) and 12.3 Ni–Ni (2.85 Å) bonds per nm², for the two new faces together.", "The slab's two sides differ, so its energy and stress are their means, and any pair of numbers is in the order of the terminations.", "The slab is bare and stoichiometric. A learned potential (PET-OMat) chose its cut and starting positions, from which r²SCAN relaxed it, with its middle held. A reconstruction may have been missed, and no other thickness was tried.", "The remaining notes are on the crystal's structure and ground state.", "r²SCAN puts the magnetic metals Cr, Fe and Co too low in energy beside many of their compounds, so one that has been made can seem unstable, most of all where that element is among its competing phases.", "r²SCAN can give a metal moments that are too large, or that the real one lacks, and can choose the wrong order."], "values": {"mean_surface_energy_J_per_m2": 2.25, "work_function_eV": [4.6, 4.06], "mean_tensile_surface_stress_averaged_over_directions_N_per_m": 3.3, "outer_atoms_move_out_from_slab_middle_A": [{"Ni": -0.06}, {"Fe": -0.02, "Ga": -0.01}], "moment_within_spheres_of_topmost_atoms_μB": [{"Ni": 0.73, "Fe": 3.13}, {"Ni": 0.42, "Fe": 3.22}], "their_moment_within_spheres_in_the_crystal_μB": [{"Ni": 0.39, "Fe": 3.09}, {"Ni": 0.39, "Fe": 3.09}]}, "structure": {"cell": {"a": 5.708}, "sites": [["Ni", "8c", 0.25, 0.25, 0.25], ["Fe", "4a", 0, 0, 0], ["Ga", "4b", 0.5, 0.5, 0.5]], "relaxed_in": "r²SCAN", "starting_structure": "a calculated one from the Open Quantum Materials Database", "slab": {"atoms": 16, "thickness_A": 11.4, "surface_cell": {"a": 4.04, "b": 4.04, "gamma": 90.0}}}, "ground_state": {"method": "r²SCAN", "program": "dft", "energy_above_hull_meV_per_atom": 29, "magnetic_order": "ferromagnetic"}, "notes_on_the_results": {"notes": ["Another cut of this face gives 2.28 J/m²."]}, "run_times": {"this_property": ["The learned potential PET-OMat, first guess at the structure, which DFT may not use (4 atoms): 9 s on 4 vCPUs (AMD EPYC).", "The learned potential PET-OMat, screening and relaxations of candidate slabs, 3 runs (at most 96 atoms): from 33 s (1 face) to 2.1 min (7 faces) on 16 vCPUs (AMD EPYC), summing to 3.2 min.", "r²SCAN relaxation in a fixed cell, 5 runs (spin-polarised, cell with vacuum): from 26 s (16 atoms, 81 k-points, 4 steps) to 1.7 min (32 atoms, 49 k-points, 5 steps) on 16 vCPUs (AMD EPYC), summing to 4.8 min.", "r²SCAN single point, 7 runs (spin-polarised): from 31 s (16 atoms, 196 k-points, cell with vacuum) to 2.3 min (32 atoms, 112 k-points, cell with vacuum) on 16 vCPUs (AMD EPYC), summing to 8.4 min.", "r²SCAN single point, 3 runs (4 atoms, spin-polarised): from 58 s (3,920 k-points) to 2.3 min (4,620 k-points) on 4 vCPUs (AMD EPYC), summing to 4.4 min.", "Together these used 4.7 vCPU-hours.", "These runs were for 5 cuts of its faces together."]}}